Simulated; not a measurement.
{"series": "Permittivity and gap: a (hkl) superlattice of rutile TiO₂ and SnO₂, with 5 and 1 planes of cations in turn, stress-free", "what_changes": "the layers' plane", "about": "These values are gathered from the members' own records, and the series may have further members that aren't given here. A pair of members is compared in the methods that have both. The methods disagree on it if two put it in opposite orders, each by more than any stated margin, and it's otherwise too close to tell if one is within that margin. Signs are counted likewise. A percentage is null where the mean size is within the margin. Agreement between methods doesn't show that they're right.", "quantities": [{"quantity": "1000 over the static permittivity normal to the layers", "methods_and_checks": ["DFT in VASP at 0 K, in small ordered cells, from structures that the learned potential PET-MAD proposed. Each functional has its own relaxations. A ferroelectric cell's permittivity is that of one frozen domain. So a dopant or strain that makes it more polar can lower it here, and yet raise it at room temperature, by bringing the Curie point nearer. No such permittivity has a check against measurements. Of the checks against measurements that bear on such cells, r²SCAN+rVV10 passed 1 and missed 2, as the members' records say. None was of a superlattice. Undoped rutile TiO₂ is much too soft here. Its permittivity in r²SCAN+rVV10 is about 270 along a and 440 along c, against a measured 90 and 167 at room temperature, and 115 and 251 at 4 K (Samara and Peercy). So it probably turns polar too readily with strain or dopants. In PBEsol even the stress-free crystal distorts, by its vibration at (½, ½, ¼), which the real one doesn't."], "members": [{"note": "Its own record lists a doubt.", "r²SCAN+rVV10": 3.8, "PBEsol": 2.4, "LDA": 4.6}, {"note": "By formal charges, its ions' shifts give a polarisation in µC/cm² of 0 in r²SCAN+rVV10, 13.6 in PBEsol and 0 in the LDA. Its own record lists a doubt.", "r²SCAN+rVV10": 17.0, "PBEsol": 17.3, "LDA": 18.0}]}, {"quantity": "1000 over the mean static permittivity", "methods_and_checks": ["DFT in VASP at 0 K, in small ordered cells, from structures that the learned potential PET-MAD proposed. Each functional has its own relaxations. A ferroelectric cell's permittivity is that of one frozen domain. So a dopant or strain that makes it more polar can lower it here, and yet raise it at room temperature, by bringing the Curie point nearer. No such permittivity has a check against measurements. Of the checks against measurements that bear on such cells, r²SCAN+rVV10 passed 1 and missed 2, as the members' records say. None was of a superlattice. Undoped rutile TiO₂ is much too soft here. Its permittivity in r²SCAN+rVV10 is about 270 along a and 440 along c, against a measured 90 and 167 at room temperature, and 115 and 251 at 4 K (Samara and Peercy). So it probably turns polar too readily with strain or dopants. In PBEsol even the stress-free crystal distorts, by its vibration at (½, ½, ¼), which the real one doesn't."], "members": [{"note": "Its own record lists a doubt.", "r²SCAN+rVV10": 5.3, "PBEsol": 4.2, "LDA": 4.4}, {"note": "By formal charges, its ions' shifts give a polarisation in µC/cm² of 0 in r²SCAN+rVV10, 13.6 in PBEsol and 0 in the LDA. Its own record lists a doubt.", "r²SCAN+rVV10": 1.3, "PBEsol": 7.3, "LDA": 3.2}]}, {"quantity": "the permittivity between fields of ±1 MV/cm normal to the layers", "methods_and_checks": ["DFT in VASP at 0 K, in small ordered cells, from structures that the learned potential PET-MAD proposed. Each functional has its own relaxations. Of the checks against measurements that bear on such cells, r²SCAN+rVV10 passed none and missed 1, as the members' records say. None was of a superlattice."], "members": [{"note": "Its own record lists a doubt.", "r²SCAN+rVV10": 183.0, "PBEsol": 215.0, "LDA": 168.0}, {"note": "Its own record lists a doubt.", "r²SCAN+rVV10": 58.7, "PBEsol": 57.7, "LDA": 55.5}]}, {"quantity": "the gap, in eV", "methods_and_checks": ["DFT in VASP at 0 K, in small ordered cells, from structures that the learned potential PET-MAD proposed. Each functional has its own relaxations, but for the hybrids and any G₀W₀, which are on the r²SCAN+rVV10 structures. Of the checks against measurements that bear on such cells, HSE06 passed 1 and missed none, as the members' records say. None was of a superlattice."], "members": [{"note": "Its own record lists a doubt.", "r²SCAN+rVV10": 2.28, "PBEsol": 1.9, "LDA": 1.84, "HSE06": 3.52, "dielectric-dependent hybrid": 3.23}, {"note": "Its own record lists a doubt.", "r²SCAN+rVV10": 2.24, "PBEsol": 1.99, "LDA": 1.85, "HSE06": 3.44, "dielectric-dependent hybrid": 3.15}]}]}